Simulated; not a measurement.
{"formula": "Cs3AuF2", "space_group": "Pmc2_1", "property": "refractive index and optical absorption", "method": {"name": "r²SCAN+rVV10 by independent particles, moved to HSE06's gap, without excitons, local fields, phonons or spin–orbit coupling", "program": "dft", "known_error": "In our tests on 54 crystals with direct gaps over 1.2 eV, it missed the refractive index measured below the gap by 3% on average, while Abbe numbers were about a quarter too high, and absorption near the edge was often only half the measured."}, "notes": ["If p, d or f levels of Au form a band edge, spin–orbit coupling mixes them, which can shrink the spread between polarisations.", "The onsets share the error of HSE06's gap. In our tests on 150 semiconductors to which it gave 1 to 4 eV, HSE06 missed the measured gap by 0.3 eV on average, and was up to about 1 eV too narrow in ionic ones.", "Coordinates of k are in the reciprocal axes of the conventional cell.", "The remaining notes are on the crystal's structure and ground state.", "In our tests on compounds of Rh, Ir, Pd, Pt or Au with oxygen or a halogen, the gap in r²SCAN+rVV10 was typically 30 to 50% narrower than HSE06's, which may itself be too wide.", "With spin–orbit coupling a gap in r²SCAN+rVV10 is usually too narrow, so it needn't be nearer the real one than the gap without."], "caution": "Some of these results are doubtful; see the notes after them.", "values": {"refractive_index_at_long_wavelengths": 1.89, "electronic_permittivity": 3.57, "refractive_index_at_589_nm": 2.0, "refractive_index_at_589_nm_by_polarisation": {"along a": 2.11, "along b": 1.96, "along c": 1.94}, "birefringence_at_long_wavelengths": 0.089, "birefringence_at_589_nm": 0.174, "abbe_number": 8.2, "onset_of_direct_absorption_at_1_per_μm_eV": 2.9, "onset_above_band_gap_eV": 0.02, "onset_of_direct_absorption_at_10_per_μm_eV": 3.52, "direct_absorption_at_589_nm_per_μm": 0, "efficiency_of_an_ideal_solar_cell_0.5_μm_thick_by_direct_absorption_percent": 5.7}, "structure": {"cell": {"a": 4.072, "b": 12.501, "c": 7.431}, "sites": [["Cs", "2a", 0, 0.0894, 0], ["Cs", "2a", 0, 0.3167, 0.3502], ["Cs", "2b", 0.5, 0.4038, 0.8523], ["Au", "2b", 0.5, 0.1405, 0.6127], ["F", "2a", 0, 0.4973, 0.5992], ["F", "2b", 0.5, 0.2383, 0.1133]], "relaxed_in": "r²SCAN+rVV10", "starting_structure": "a calculated one from the Alexandria database"}, "ground_state": {"method": "r²SCAN+rVV10", "program": "dft", "energy_above_hull_meV_per_atom": 56, "magnetic_order": "none"}, "notes_on_the_results": {"notes": ["Every transition is moved up by 0.17 eV, which makes the least direct gap 2.90 eV, as in HSE06. That is also its band gap, to within 0.02 eV.", "The transition across r²SCAN+rVV10's least direct gap, at the zone-boundary point k = (0.5, 0, 0), is allowed: its Kane energy 2|p|²/m is 3.68 eV, as a mean over polarisations (11 along a, 0.00 along b and 0.00 along c).", "Some polarisation reaches 1 per μm at 2.90 eV, and at 3.62 eV all of them do, a spread of 0.72 eV. By axis, it is first reached at 2.90 eV along a, 3.51 eV along b and 3.62 eV along c.", "Up to 10 eV, the mean ε₂, smoothed by 0.1 eV, has peaks of 4.7 at 4.3 eV, 3.7 at 5.2 eV and 1.4 at 9.0 eV.", "Sunlight (AM1.5G) offers 2.5 mA/cm² above the band gap of 2.88 eV, of which a film 500 nm thick on a mirror, with no reflection at its front, absorbs 2.4. With only the radiative loss of a perfect absorber with that gap, a film's efficiency would be 5.7%.", "Spin–orbit coupling, which is left out, narrows the least direct gap by 0.07 eV, and may move the onsets by as much."]}, "run_times": {"this_property": ["HSE06 single point with band energies (12 atoms, 30 k-points, bands at 6 k-points): 34 s on 16 vCPUs (Intel Xeon).", "r²SCAN+rVV10 single point with independent-particle optics (12 atoms, 48 k-points, 24-point k-mesh for the optics, 126 bands, k·p interpolation between the k-points): 1.9 min on 4 vCPUs (Intel Xeon).", "r²SCAN+rVV10 single point with independent-particle optics (12 atoms, 48 k-points, 1 k-point for the optics, 28 empty bands): 72 s on 4 vCPUs (Intel Xeon).", "Together these used 22 vCPU-minutes."]}}